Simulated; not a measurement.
{"formula": "Li2MoO3", "space_group": "C2/m", "property": "orbital make-up of the electronic states", "method": {"name": "r²SCAN+U (U = 2.7 eV on Mo), with Löwdin's projections of the states", "program": "our DFT code", "known_error": "In our tests on eleven compounds of Cr to Ni, VASP's U, which acts on other orbitals than our DFT code's, gave the d states 1 to 9 points more of the valence edge, in one made the lowest empty state another band's, and moved the d states' centre up by up to 0.4 eV and the anion's p down by up to 0.6 in the five where those were compared, while another choice of orbitals often changes a share by 10 to 60% of itself."}, "notes": ["Our DFT code projects the states on free atoms' orbitals, made orthogonal by Löwdin's method, and our own script averages over energy, so counts and shares are approximate.", "A shell's centre is the mean energy of the middle 80% of its filled states, over all its element's atoms, and its marks are the means around their 10% and 90% points. Its count includes its share of the bonds, so a formally empty shell has one too.", "What a shell has below the lowest energy that is counted, as in the 2s bands of N, O and F, is left out, so its count can be short.", "Energies are from the valence-band top, and states are counted down to −12 eV. A shell may have gaps between its marks, so its centre is a mean and needn't be a level. Weight in a distant band can pull a mark far out, and the centre too.", "The U lowers the filled states of the shell that it acts on and raises the empty ones, so these figures depend on its size.", "The shares of the highest filled and the lowest empty state are means over any states that are degenerate with them. Those within 0.3 eV can differ, since a flatter band nearby can outweigh that state.", "The rest of the states lies in shells that aren't named, such as most elements' outer s, or in no orbital, as between the atoms. Most metals' empty p shells aren't projected on, so their neighbours' counts and shares take in part of that weight.", "The remaining notes are on the crystal's structure and ground state.", "The gap in r²SCAN+U may be too narrow, but a U on Mo or W can also open a gap in a crystal that is really a metal.", "r²SCAN+U can choose the wrong magnetic order, or give one to a crystal that really has none."], "caution": "The crystal's structure or ground state is in some doubt; see the notes after the results.", "structure": {"cell": {"a": 5.159, "b": 8.881, "c": 5.217, "beta": 110.19}, "sites": [["Li", "2a", 0, 0, 0], ["Li", "2d", 0, 0.5, 0.5], ["Li", "4g", 0, 0.3437, 0], ["Mo", "4h", 0, 0.1751, 0.5], ["O", "4i", 0.2283, 0, 0.725], ["O", "8j", 0.2448, 0.3264, 0.744]], "relaxed_in": "r²SCAN+U (U = 2.7 eV on Mo)", "starting_structure": "a calculated one from the Materials Project"}, "values": {"filled_shells": {"Mo 4d": {"electrons_per_atom": 3.8, "centre_eV": -3.88, "lower_mark_eV": -6.3, "upper_mark_eV": -0.2}, "O 2p": {"electrons_per_atom": 5.1, "centre_eV": -3.7, "lower_mark_eV": -5.7, "upper_mark_eV": -1.8}}, "shares_within_0.3_eV_of_the_valence_band_top_percent": {"Mo 4d": 52, "O 2p": 45, "the rest": 4}, "shares_within_0.3_eV_of_the_conduction_band_bottom_percent": {"Mo 4d": 68, "O 2p": 27, "the rest": 5}, "shares_of_the_highest_filled_state_percent": {"O 2p": 49, "Mo 4d": 48, "the rest": 3}, "shares_of_the_lowest_empty_state_percent": {"Mo 4d": 68, "O 2p": 25, "the rest": 7}}, "ground_state": {"method": "r²SCAN+U", "program": "our DFT code", "energy_above_hull_meV_per_atom": 11, "magnetic_order": "antiferromagnetic"}, "notes_on_the_results": {"notes": ["The remaining notes are on the crystal's structure and ground state.", "The crystal's relaxation began in space group P-1 with 12 atoms in the primitive cell, and ended within 0.03 Å of the higher symmetry of space group C2/m.", "The electrons with a U may settle in several states, and this is the lowest that a search found in this cell.", "A U works against bonds between atoms of Mo or W, and favours moments in their place. In this crystal, atoms of Mo or W have moments, and their polyhedra share edges or faces. Not all such neighbours really bond. But if these do, their moments, their couplings and the gap may be false, and a form with shorter bonds may be more stable. An oxide may also seem much more stable than it is: of 36 with such moments, the U lowered the energy above the hull in 28, and by over 100 meV per atom in 11."]}, "run_times": {"this_property": ["Our DFT code, r²SCAN+U single point with density of states (24 atoms, 108 k-points, 1,014-point k-mesh for the density of states, spin-polarised): 4.9 min on 16 vCPUs (Intel Xeon)."]}}